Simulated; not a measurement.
{"formula": "CrAu4", "space_group": "I4/m", "property": "pair of antisites", "of": {"defect": "Au and Cr on each other's sites", "charge": 0}, "method": {"name": "r²SCAN supercell, relaxed in a fixed cell", "program": "dft", "known_error": "It wasn't checked against measurement; in seven tests a larger cell changed it by up to 0.34 eV, and may change it by more where the two atoms aren't neighbours or leave their sites."}, "notes": ["Two nearby atoms of unlike elements, from among Au and Cr, were exchanged in an antiferromagnetic supercell of 60 atoms that repeats every 10.0 Å, and all atoms were relaxed in the fixed cell.", "The values leave out spin–orbit coupling.", "The remaining notes are on the crystal's structure and ground state.", "r²SCAN can give a metal moments that are too large, or that the real one lacks, and can choose the wrong order."], "structure": {"cell": {"a": 6.444, "c": 4.108}, "sites": [["Cr", "2a", 0, 0, 0], ["Au", "8h", 0.2031, 0.397, 0]], "relaxed_in": "r²SCAN", "starting_structure": "a calculated one from the Materials Project"}, "values": {"energy_to_exchange_two_nearby_atoms_eV": 0.3}, "ground_state": {"method": "r²SCAN", "program": "dft", "energy_above_hull_meV_per_atom": 0, "magnetic_order": "antiferromagnetic"}, "notes_on_the_results": {"notes": ["The cheapest pair is Au–Cr (2.87 Å), whose exchange takes 0.30 eV.", "The mean distance to the atoms that were nearest to each site goes from 2.89 to 2.87 Å with Cr on Au's site (10 Au and 2 Cr) and from 2.88 to 2.90 Å with Au on Cr's site (1 Cr and 11 Au).", "The exchanged atoms' moments: Cr +3.7 μB, against +3.8 on its own site. Each is counted in a sphere whose size follows the atom's shortest bond, so part of a change can come from that. It has a net moment of 0.19 μB.", "A learned potential (PET-OMat) gave DFT its first guesses, and found no other low minimum by pushing the atoms around this pair, leaving aside any in which it goes back. Also relaxed: Au–Cr (2.88 Å), 0.19 eV higher. That comparison is only on the relaxation's coarser k-points."]}, "run_times": {"this_property": ["The learned potential PET-OMat, relaxations of a supercell with an antisite pair (60 atoms, 2 defect positions): 30 s on 16 vCPUs (Intel Xeon).", "r²SCAN relaxation in a fixed cell, 4 runs (60 atoms, 3×3×3 k-mesh, spin-polarised): from 4.8 min (5 steps) to 8.5 min (4 steps) on 16 vCPUs (AMD EPYC), summing to 27 min.", "r²SCAN single point, 4 runs (spin-polarised): from 69 s (10 atoms, 864 k-points) to 13 min (60 atoms, 144 k-points) on 16 vCPUs (AMD EPYC), summing to 21 min.", "r²SCAN single point (10 atoms, 162 k-points, spin-polarised): 41 s on 4 vCPUs (AMD EPYC).", "Together these used 13 vCPU-hours.", "Its runs, timed or not, include those on the perfect crystal."]}}